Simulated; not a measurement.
{"material": "amorphous Si₆₆B₁₉Ge₁₅ oxide", "nominal_atomic_percent": {"B": 6.54, "Ge": 5.16, "O": 65.58, "Si": 22.72}, "how_its_cells_were_made": "The learned potential PET-MAD-S 1.6 cooled 6 melts of about 99 atoms (starting temperature 4200 to 4500 K) at 110 to 120 K/ps, with its pressure corrected to DFT's, to 45% of their starting temperature, and then to 300 K in a few ps. VASP, in r²SCAN+rVV10 without spin, then relaxed each glass's atoms and volume at 0 K. Springs kept the hot anions from pairing. So fast a quench leaves more disorder than a real glass has, and the composition may really crystallise or unmix.", "cell": "Number 2 of 6. One cell's values scatter about the glass's.", "atoms_in_the_cell": {"B": 6, "Ge": 5, "O": 63, "Si": 22}, "structure": {"method": "A learned potential's quench, last relaxed in r²SCAN+rVV10 by our DFT code.", "cubic_cell_side_angstrom": 11.299, "positions_angstrom": {"B": [[5.82, 6.52, 0.83], [5.59, 10.97, 10.78], [3.65, 3.34, 10.23], [6.35, 7.49, 2.98], [1.63, 6.67, 1.07], [9.09, 3.77, 1.98]], "Ge": [[9.36, 6.93, 8.13], [2.28, 9.51, 8.08], [10.83, 10.8, 6.52], [3.4, 2.87, 3.72], [3.84, 1.18, 0.83]], "O": [[0.33, 2.98, 8.39], [6.71, 6.3, 3.5], [4.78, 0.58, 7.01], [0.2, 10.29, 0.39], [9.6, 3.64, 7.01], [8.83, 10.53, 9.3], [4.25, 2.57, 11.17], [10.35, 1.1, 7.0], [4.36, 8.96, 5.6], [5.39, 11.05, 4.5], [0.99, 7.39, 0.09], [1.34, 5.33, 1.25], [5.14, 0.05, 0.71], [0.39, 3.31, 11.08], [1.85, 9.79, 9.75], [2.32, 8.02, 7.13], [4.02, 9.68, 8.14], [8.12, 8.14, 8.19], [6.11, 6.46, 10.76], [4.21, 6.39, 6.04], [1.77, 3.46, 3.62], [4.28, 4.54, 9.97], [0.26, 5.42, 4.74], [1.28, 9.33, 3.04], [5.07, 0.16, 9.61], [7.61, 1.26, 10.61], [11.08, 10.61, 4.82], [6.03, 7.58, 1.65], [10.33, 6.73, 6.72], [2.52, 2.97, 9.6], [8.97, 10.76, 0.63], [8.19, 4.16, 2.91], [8.68, 2.99, 0.93], [0.76, 0.94, 9.93], [2.54, 7.3, 1.87], [2.5, 7.54, 4.49], [9.83, 8.24, 0.37], [6.69, 10.15, 10.73], [4.3, 4.32, 4.18], [6.28, 8.61, 3.77], [10.08, 9.62, 2.6], [8.99, 3.19, 9.57], [0.38, 2.91, 5.7], [3.89, 1.89, 2.4], [6.72, 3.78, 10.65], [10.36, 5.63, 11.25], [9.07, 6.11, 4.48], [8.44, 5.51, 8.48], [7.15, 3.28, 7.69], [1.09, 10.5, 7.25], [10.42, 4.11, 2.04], [2.39, 4.52, 5.98], [3.87, 9.3, 3.05], [10.88, 7.97, 4.51], [10.6, 7.36, 9.29], [4.93, 3.99, 6.69], [3.63, 1.72, 5.03], [5.29, 5.27, 1.17], [6.7, 10.26, 7.75], [7.19, 4.49, 5.34], [6.25, 2.05, 5.45], [9.36, 9.91, 6.84], [2.42, 0.27, 0.49]], "Si": [[5.19, 10.79, 8.12], [1.17, 4.12, 4.99], [7.79, 5.24, 4.05], [10.12, 9.72, 1.0], [5.01, 1.0, 5.47], [8.54, 3.92, 8.2], [7.99, 2.81, 10.8], [11.14, 9.38, 3.78], [6.39, 3.44, 6.27], [2.55, 8.36, 3.09], [8.06, 11.0, 10.64], [0.98, 2.54, 9.78], [10.46, 6.54, 5.12], [10.75, 7.16, 10.88], [3.96, 4.83, 5.72], [5.59, 4.89, 10.87], [5.0, 9.51, 4.21], [11.3, 4.55, 0.74], [10.85, 2.62, 7.03], [3.33, 7.73, 5.88], [8.22, 9.74, 8.0], [1.32, 10.96, 10.76]]}}, "density": {"method": "The volume that VASP's r²SCAN+rVV10 gave after the learned potential's quench.", "known_error": "It was 4% from the measured density (root mean square) in 45 oxide glasses and dense films.", "g_per_cm3": 2.36}, "thermal_conductivity": {"method": "Calculated by the harmonic theory of Allen and Feldman, in r²SCAN+rVV10 without spin, by our plane-wave PAW DFT code. That relaxed the cell's atoms again at its volume, to 0.003 eV/Å, and found its force constants by perturbation theory, at 500 eV and Γ. They were interpolated to 4×4×4 wavevectors, with the long-ranged forces of the Born charges. A mode's diffusivity sums its couplings to the others by the heat flux, and we gave that sum's delta function a Gaussian's standard deviation of 1.6 meV, which is four spacings of the lower half of the modes. The modes have Bose–Einstein statistics, and the structure is frozen at every temperature. Anharmonicity, the long free paths of sound waves, any electrons' heat and a film's interfaces are left out.", "known_error": "It usually reads low, and it failed its check on films. For about 55 bulk oxide glasses at room temperature, it gave a median 0.8 of the measured value, and 0.65 to 1.1 for eight in ten. About a quarter of those were measured as diffusivities, which we multiplied by our own heat capacities. For 19 oxide and nitride films the median was 0.8 too, but that range was 0.5 to 1.6, and it predicted the changes between one laboratory's films no better than assuming none. In–Zn and In–Ga–Zn oxides read 0.45 to 0.75, and no oxide of Hf or Zr could be checked. Other temperatures are nearly unchecked, and the cold values can be much lower still, as Si₃N₄'s was at 100 K.", "cautions": ["Some of these results are doubtful; see the notes after them."], "at_300_k_w_per_m_k": 0.802, "along_x_y_and_z_at_300_k_w_per_m_k": [0.756, 0.819, 0.833], "by_temperature_w_per_m_k": {"100 K": 0.456, "150 K": 0.595, "200 K": 0.688, "250 K": 0.753, "300 K": 0.802, "400 K": 0.871, "500 K": 0.915, "600 K": 0.944}, "notes_on_the_results": {"cautions": ["In this cell, some interpolated modes away from Γ are imaginary, and are left out."]}}, "dielectric_response": {"method": "Perturbation theory in r²SCAN+rVV10 by our DFT code, on a shifted 2×2×2 mesh, with the ions' part from the harmonic modes at Γ. One soft mode can dominate that part in a cell.", "known_error": "These weren't themselves checked against measurements. In 356 oxide cells both constants were a median 2% above those of a method in VASP, whose static constant erred by about 25% against measured oxides. That one was 1.6 to 1.8 times too high for five of nine films with much La or Zr, and only 0.4 to 0.6 of the four highest measured constants, those of Nb₂O₅, SrTa₂O₆, LaLuO₃ and a bismuth borate.", "electronic_dielectric_constant": 2.19, "static_dielectric_constant": 3.89, "mean_born_charges_e": {"B": 2.12, "Ge": 3.26, "O": -1.59, "Si": 3.24}}, "run_times": ["r²SCAN+rVV10 relaxation, perturbation theory with a field and Allen–Feldman sums in our DFT code (96 atoms): 416 s on 16 vCPUs (AMD EPYC)."]}